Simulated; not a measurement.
{"formula": "Co2MnSi", "space_group": "Fm-3m", "property": "a structure, formation energy and energy above competing phases from up to four learned potentials", "method": {"name": "a look by learned potentials, starting from the crystal as relaxed in r²SCAN", "program": "UPET 0.3.1; MACE 0.3.16; ASE 3.30", "run_in": "the learned potential PET-OMATPES", "as_run": ["Learned potentials relaxed the crystal again, with its symmetry kept, so the structure and all values here come from their relaxations and not from DFT's. They give no moments and no gap. This is PET-OMATPES's structure."], "in_general": "Up to four learned potentials, and not DFT, relax the crystal, its elements and its likeliest competing phases: PET-MAD 1.6 and PET-OMATPES, which learned r²SCAN, and PET-OMat and MACE-MPA-0, which learned PBE. The first that suits it gives the values. None has dispersion or tells magnetic orders apart. For nine in ten dense, nonmagnetic crystals, volume was within 1% of r²SCAN's, and energy above competing phases within 25 meV per atom. ASE relaxes each structure, and our own scripts compare their energies. A gas is taken as a solid, with a fixed correction to r²SCAN's gas in the potentials that learned that functional."}, "notes": ["potential | learned from | space group | volume (Å³ per atom) | formation energy (eV per atom) | height above the lowest mixture (meV per atom)", "Fixed settings of the potentials' relaxations of a crystal and its competing phases, unless a run says otherwise: BFGS moves the atoms and the cell together, in steps of up to 0.15 Å, until the forces are under 0.003 eV/Å or ten energies in a row lie within 0.04 meV per atom. It stops after 300 steps, or fewer in a cell of over 20 atoms, and has then settled only if its energy moved by under 2 meV per atom in the last fifth of those steps."], "caution": "Some of these results are doubtful; see the notes after them.", "structure": {"cell": {"a": 5.584}, "sites": [["Co", "8c", 0.25, 0.25, 0.25], ["Mn", "4a", 0, 0, 0], ["Si", "4b", 0.5, 0.5, 0.5]], "relaxed_in": "r²SCAN", "starting_structure": "a calculated one from the Materials Project"}, "values": {"volume_in_a_learned_potential_at_its_own_relaxed_structure_in_Å³_per_atom": 10.87, "formation_energy_in_a_learned_potential_at_its_own_relaxed_structures_in_eV_per_atom": -0.542, "energy_above_competing_phases_in_a_learned_potential_at_its_own_relaxed_structures_in_meV_per_atom": -121}, "notes_on_the_results": {"notes": ["Learned potentials relaxed the crystal again, with its symmetry kept, so the structure and all values here come from their relaxations and not from DFT's. They give no moments and no gap. This is PET-OMATPES's structure.", "Relaxed Co₂MnSi: space group Fm-3m, 4 atoms in the primitive cell, 10.87 Å³ per atom, 7.67 g/cm³", "{\"group\": \"Fm-3m\", \"cell\": {\"a\": 5.583}, \"sites\": [[\"Co\", \"8c\", 0.25, 0.25, 0.25], [\"Mn\", \"4a\", 0, 0, 0], [\"Si\", \"4b\", 0.5, 0.5, 0.5]]}", "Neighbours: Co has 4 Si at 2.42 Å, 4 Mn at 2.42 Å and 6 Co at 2.79 Å. Mn has 8 Co at 2.42 Å and 6 Si at 2.79 Å. Si has 8 Co at 2.42 Å and 6 Mn at 2.79 Å. The shortest Mn–Mn distance is 3.95 Å and Si–Si 3.95 Å.", "PET-OMATPES | r²SCAN | Fm-3m | 10.87 | −0.542 | −121", "PET-OMat | PBE | Fm-3m | 11.15 | −0.431 | −48", "MACE-MPA-0 | PBE | Fm-3m | 11.01 | −0.430 | −60", "Each potential's energies are on its own scale. It relaxed the elements too, and the listed phases that were likeliest to compete: 9 compounds of other formulas. In PET-OMATPES the energy above these competing phases is −121 meV per atom, which is the height above the mixture.", "PET-MAD is left out, since it learned from calculations without spin. Given the above, the following numbers count as no result, and can be far off. PET-MAD gave a volume of 10.37 Å³ per atom, a formation energy of −0.174 eV per atom and a height of 303 meV per atom above the lowest mixture.", "In PET-OMATPES, the lowest mixture is 75% Mn₂Co₃Si (from Alexandria, space group Cmmm) and 25% CoSi (from the Materials Project, space group P2_13), by atoms. In PET-OMat and MACE-MPA-0, it is 44% Mn₃Co₃Si₂ (structure by analogy, space group R3m), 33% Co₂Si (from the Materials Project, space group Pnma) and 22% Mn₃Co₄Si (from Alexandria, space group I4/mmm), by atoms. In PET-MAD, it is 75% Co₂Si (from the Materials Project, space group Pnma) and 25% elemental Mn (space group I-43m), by atoms.", "In our tests against r²SCAN, PET-OMATPES's formation energies were typically 0.05 eV too low for each Mn (with a scatter of 0.07) and 0.1 eV too low for each Co (with a scatter of 0.1).", "Relaxing the crystal took 3 steps in PET-OMATPES (from PET-OMat's result), 2 steps in PET-OMat and 2 steps in MACE-MPA-0."], "on_the_method": {"caveats": ["In our tests against r²SCAN, PET-OMATPES's formation energies were typically 0.05 eV too low for each Mn (with a scatter of 0.07) and 0.1 eV too low for each Co (with a scatter of 0.1)."]}}, "run_times": {"this_calculation": ["The learned potentials MACE-MPA-0, PET-MAD, PET-OMat and PET-OMATPES, relaxation in each, 15 runs: from 15 s (2 atoms) to 33 s (16 atoms) on 4 vCPUs, summing to 6.4 min."]}}